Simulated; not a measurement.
{"formula": "Y4Ga2O9", "space_group": "P2_1/c", "property": "doping limits", "method": {"name": "r²SCAN supercells of the charged native defects, at one k-point, corrected for their size, and set against HSE06's band edges", "program": "VASP 6.6.1, with our DFT code for the band edges and the permittivity, and pydefect 0.10.1 for the correction", "known_error": "Where two crystals' limits differed by 0.75 eV or more, the one with the lower value had reached the higher measured carrier density in 26 of 26 p-type pairs, mostly against three oxides, and 36 of 47 n-type ones, and in wide gaps the limits can be too hopeful by 0.7 eV or more."}, "notes": ["The limits are from vacancies of Y, Ga and O; interstitial Y, Ga and O; the antisites O on Y, O on Ga, Y on O, Ga on O and Ga on Y. Of the sites of Y and O, only three each were calculated. Net charges are in brackets, with any spin. With its electrons paired, each is taken at its usual charges, or, if it has none, at growing charges of both signs, up to one that is too great for it, and beyond 4 only as far as its ions' full charges lead. Unpaired electrons are tried where one of those states has a level for them. A listed state needn't be the defect's stable one anywhere in the gap, and at a high charge may include carriers that the host traps beside it. The supercell has 120 atoms, and its images lie 11.4 Å apart. There, at one mean-value k-point, away from Γ, VASP relaxed 148 defect structures with PBEsol, and then, with r²SCAN, each defect's best at each charge that it held. A relaxation stops, often at its first step in the second functional, once it is predicted to gain under 4 meV more in the first or 8 meV in the second, and that gain is counted. One that runs out of steps may have up to 50 meV left. The size correction (after Kumagai and Oba) uses a static permittivity of 12.8 to 14.7 by axis.", "A limit is the Fermi level at which the first of these native defects costs nothing, and says nothing of whether a dopant dissolves or is shallow.", "The remaining notes are on the crystal's structure and ground state.", "The gap in r²SCAN is typically 20 to 30% too narrow, by our tests."], "caution": "Some of these results are doubtful; see the notes after them.", "values": {"host_band_gap_eV": 5.34, "p_type_limit_above_valence_band_eV": 1.54, "n_type_limit_below_conduction_band_eV": 0.92, "growth_for_these_limits": "the best for each doping"}, "structure": {"cell": {"a": 7.359, "b": 10.535, "c": 11.307, "beta": 107.87}, "sites": [["Y", "4e", 0.0841, 0.115, 0.4095], ["Y", "4e", 0.236, 0.6183, 0.7201], ["Y", "4e", 0.2741, 0.1001, 0.7995], ["Y", "4e", 0.4079, 0.6309, 0.058], ["Ga", "4e", 0.0851, 0.6729, 0.3914], ["Ga", "4e", 0.4463, 0.1678, 0.1209], ["O", "4e", 0.0251, 0.5149, 0.3266], ["O", "4e", 0.0351, 0.2345, 0.7478], ["O", "4e", 0.1179, 0.7393, 0.5455], ["O", "4e", 0.1882, 0.0058, 0.6052], ["O", "4e", 0.3136, 0.2356, 0.9719], ["O", "4e", 0.3213, 0.7315, 0.387], ["O", "4e", 0.3342, 0.0009, 0.3915], ["O", "4e", 0.4333, -0.0018, 0.141], ["O", "4e", 0.4783, 0.2467, 0.7688]], "relaxed_in": "r²SCAN", "starting_structure": "a calculated one from the Materials Project"}, "ground_state": {"method": "r²SCAN", "program": "our DFT code", "energy_above_hull_meV_per_atom": 29, "magnetic_order": "none"}, "notes_on_the_results": {"notes": ["Aligned by the mean electrostatic potential, HSE06's valence-band top lies 0.76 eV below r²SCAN's, and its conduction-band bottom 0.31 eV above r²SCAN's, whose gap is 4.26 eV with the supercell's settings. The chemical potentials are bounded by the crystal's competing phases, calculated in our DFT code with r²SCAN at 0 K, and by O₂ at 1000 K and 1 bar, with free energies from CODATA and the NIST-JANAF tables. Any lower form of its own formula is ignored. These energies put the crystal 29 meV per atom above its competing phases of other formulas, which is within the functional's error, so it is taken as level with them, which narrows the chemical potentials' range or fixes them.", "p-type limit: 1.54 eV, counted from the valence-band top into the gap. With the Fermi level there, the O vacancy (2+) costs nothing. This is with chemical potentials, counted from the elements at 0 K, of −8.03 eV for Y, −3.82 eV for Ga and −1.10 eV for O, in equilibrium with O₂ gas at 1000 K and 1 bar, solid Y₂O₃ from the Materials Project and solid Y₃Ga₅O₁₂ from the Materials Project.", "In that growth, with the Fermi level at the valence-band top, the formation energies, in the order in which the donors would pin it, are −3.08 eV for the O vacancy (2+), −3.67 eV for interstitial Ga (3+), −5.18 eV for Ga on O (5+), −4.67 eV for Y on O (5+), −2.74 eV for interstitial Y (3+), −2.65 eV for Ga on O (4+, spin 1/2), −1.80 eV for Y on O (4+, spin 1/2), −1.24 eV for Ga on O (3+), −0.43 eV for Y on O (3+), −0.07 eV for interstitial Ga (2+, spin 1/2), 0.47 eV for the O vacancy (+, spin 1/2), 2.40 eV for Ga on O (2+, spin 1/2), 3.47 eV for O on Ga (2+, spin 1/2), 2.38 eV for interstitial Ga (+), 5.04 eV for Y on O (2+, spin 1/2), 3.84 eV for O on Ga (+, spin 1), 4.96 eV for Ga on O (+), 6.25 eV for O on Y (+, spin 1) and 8.19 eV for Y on O (+). Around the O vacancy (2+), one O atom nearby moves 1.3 Å towards the site, and then has 2 Ga at 1.83 to 1.91 Å and 1 Y at 2.30 Å.", "n-type limit: 0.92 eV, counted from the conduction-band bottom into the gap. With the Fermi level there, interstitial O (2−) costs nothing. This is with chemical potentials, counted from the elements at 0 K, of −4.21 eV for Y, 0.00 eV for Ga and −3.65 eV for O, in equilibrium with elemental Ga, solid Y₂O₃ from the Materials Project and solid Y₃Ga₅O₁₂ from the Materials Project.", "In that growth, with the Fermi level at the conduction-band bottom, the formation energies, in the order in which the acceptors would pin it, are −1.83 eV for interstitial O (2−), −1.70 eV for the Y vacancy (3−), −1.17 eV for the Ga vacancy (3−), −1.88 eV for O on Ga (5−), −1.37 eV for O on Y (5−), −0.22 eV for Ga on Y (2−), 0.59 eV for O on Ga (4−, spin 1/2), 1.37 eV for O on Y (4−, spin 1/2), 1.04 eV for Ga on O (3−), 2.39 eV for O on Y (3−), 1.65 eV for the Ga vacancy (2−, spin 1/2), 2.77 eV for O on Ga (3−), 0.93 eV for Ga on Y (−, spin 1/2), 2.09 eV for the Y vacancy (2−, spin 1/2), 2.16 eV for Ga on O (2−, spin 1/2), 4.01 eV for Y on O (3−), 1.58 eV for interstitial O (−, spin 1/2), 1.91 eV for Ga on O (−), 4.66 eV for Y on O (2−, spin 1/2), 5.35 eV for O on Ga (2−, spin 1/2), 5.90 eV for O on Y (2−, spin 1/2), 4.99 eV for Y on O (−), 8.04 eV for O on Ga (−) and 9.41 eV for O on Y (−). Where a defect costs more at a greater charge, by these energies it never takes that charge with the Fermi level in the gap. For a lower form of Y on O (3−) and a lower form of Ga on O (3−) there is only a rough estimate from PBEsol, by which each would pin the Fermi level later. Interstitial O (2−) has 2 Ga at 1.94 Å and 1 Y at 2.27 Å, and one O atom has moved 0.8 Å away from it.", "HSE06 often falls short in a gap this wide. DD-RSH-CAM, a hybrid whose exact exchange follows the crystal's screening in r²SCAN, puts the band edges 6.9 eV apart, by our DFT code and without spin–orbit coupling. In oxides that is often 0.5 eV or more too wide. With its edges in place of HSE06's, the same defects would give a p-type limit of 2.69 eV and an n-type limit of 1.32 eV. In our tests on four oxides and nitrides, published n-type limits lay within about 0.2 eV of DD-RSH-CAM's, and three p-type ones between the two hybrids'.", "O on Y (3+), O on Y (2+) and O on Ga (3+) are left out, since each doesn't hold that charge here, and takes electrons from the valence band or from distant atoms. Whether a defect holds a charge was tested only in PBEsol or r²SCAN, so a state that is left out might be held with the Fermi level between r²SCAN's band edge and HSE06's."]}, "run_times": {"this_property": ["Our DFT code, r²SCAN single point (60 atoms, 12 k-points): 13 s on 16 vCPUs (Intel Xeon).", "Our DFT code, HSE06 single point with band energies (60 atoms, 6 k-points, bands at 1 k-point): 2.7 min on 32 vCPUs (Intel Xeon).", "Our DFT code, r²SCAN single point with band energies (60 atoms, 24 k-points, bands at 4 k-points): 22 s on 16 vCPUs (Intel Xeon).", "Our DFT code, r²SCAN DFPT Γ-point phonons, permittivity and Born charges with their ground state (60 atoms, 12 k-points, further k-points of its own for the field's response): 8.4 min on 16 vCPUs (Intel Xeon).", "pydefect, finite-size charge corrections, 193 runs: 2 to 4 s each on 4 vCPUs, summing to 8.7 min.", "Our DFT code, r²SCAN DFPT permittivity and Born charges with their ground state (60 atoms, 12 k-points, further k-points of its own for the field's response): 83 s on 16 vCPUs (AMD EPYC).", "Our DFT code, RPA@r²SCAN dielectric matrix at one q-point with its ground state (60 atoms, 2 k-points, 3,480 empty bands, 100 eV screening cutoff): 14 min on 16 vCPUs (Intel Xeon).", "Our DFT code, DD-RSH-CAM single point (60 atoms, 6 k-points): 3.6 min on 32 vCPUs (Intel Xeon).", "Our DFT code, DD-RSH-CAM's screened stand-in single point with band energies (60 atoms, 6 k-points, bands at 1 k-point): 3.6 min on 32 vCPUs (Intel Xeon).", "Its runs, timed or not, include those on the perfect crystal, and any on an element, but not those behind its hull of competing phases."]}}